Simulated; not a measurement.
{"formula": "AgInS2", "space_group": "Pna2_1", "property": "surface energy and band edges", "of": {"face": "(0 1 0)", "termination": "AgInS2, with AgInS2 at 2.08 Å beneath it as cut"}, "method": {"name": "r²SCAN on a slab, with HSE06 for the band edges that are marked so", "program": "dft", "known_error": "In our tests on ten faces, ionisation energies were on average 0.4 eV off in HSE06 and 0.8 in r²SCAN, and up to 1.1 and 1.7 too low (MgO), and seven faces' affinities 0.3 and 0.4 eV off on average, and up to 0.9 and 1.2; the surface energy is untested."}, "notes": ["The cut breaks 4.2 Ag–S (2.56 Å) and 4.2 In–S (2.48 Å) bonds per nm², for the two new faces together.", "The slab is bare and stoichiometric. A learned potential (PET-OMat) chose its cut and starting positions, from which r²SCAN relaxed it, with its middle held. A reconstruction may have been missed.", "The remaining notes are on the crystal's structure and ground state.", "r²SCAN puts Cu's and Ag's filled d levels too high, so such a compound's gap is typically 0.6 to 1.1 eV too narrow, and can close."], "structure": {"cell": {"a": 7.049, "b": 8.299, "c": 6.743}, "sites": [["Ag", "4a", 0.0883, 0.1239, 0], ["In", "4a", 0.077, 0.6258, -0.0043], ["S", "4a", 0.0718, 0.6217, 0.3641], ["S", "4a", 0.0892, 0.1286, 0.3787]], "relaxed_in": "r²SCAN", "starting_structure": "a measured one from the Crystallography Open Database", "slab": {"atoms": 48, "thickness_A": 24.9, "surface_cell": {"a": 6.74, "b": 7.05, "gamma": 90.0}}}, "values": {"surface_energy_J_per_m2": 0.43, "ionisation_energy_eV": 6.0, "electron_affinity_eV": 5.04, "ionisation_energy_hse06_eV": 6.46, "electron_affinity_hse06_eV": 4.86, "gap_at_face_eV": 0.97, "tensile_surface_stress_averaged_over_directions_N_per_m": 0.3, "outer_atoms_move_out_from_slab_middle_A": {"S": {"least": -0.03, "greatest": 0.38}, "Ag": -0.55, "In": -0.61}}, "ground_state": {"method": "r²SCAN", "program": "dft", "energy_above_hull_meV_per_atom": 0, "magnetic_order": "none"}, "notes_on_the_results": {"notes": ["Another cut of this face gives 0.42 J/m²."]}, "run_times": {"this_property": ["The learned potential PET-OMat, first guess at the structure, which DFT may not use (16 atoms): 8 s on 4 vCPUs (Intel Xeon).", "The learned potential PET-OMat, screening and relaxations of candidate slabs, 3 runs (at most 128 atoms): from 59 s (1 face) to 5.2 min (13 faces) on 16 vCPUs, summing to 7.7 min.", "r²SCAN relaxation in a fixed cell, 8 runs (cell with vacuum): from 68 s (32 atoms, 16 k-points, 3 steps) to 7.0 min (48 atoms, 12 k-points, 3 steps) on 16 vCPUs, summing to 31 min.", "r²SCAN single point, 14 runs: from 25 s (32 atoms, 20 k-points, cell with vacuum) to 15 min (48 atoms, 45 k-points, cell with vacuum) on 16 vCPUs, summing to 40 min.", "r²SCAN single point, 7 runs: from 44 s (32 atoms, 6 k-points, cell with vacuum) to 94 s (16 atoms, 100 k-points) on 4 vCPUs (Intel Xeon), summing to 7.9 min.", "r²SCAN single point (96 atoms, 27 k-points, cell with vacuum): 26 min on 32 vCPUs (AMD EPYC).", "r²SCAN single point with band energies, 4 runs (48 atoms, cell with vacuum): from 2.4 min (15 k-points, bands at 14 k-points) to 5.5 min (20 k-points, bands at 16 k-points) on 16 vCPUs (AMD EPYC), summing to 16 min.", "r²SCAN single point with band energies (16 atoms, 54 k-points, bands at 1 k-point): 22 s on 4 vCPUs (Intel Xeon).", "HSE06 single point, 5 runs: from 2.9 min (16 atoms, 54 k-points) to 31 min (32 atoms, 6 k-points, cell with vacuum) on 16 vCPUs, summing to 54 min.", "Together these used 54 vCPU-hours.", "These runs were for 6 cuts of its faces together."]}}